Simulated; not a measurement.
{"series": "A molecule breaks one of a surface atom's bonds (the etchant: H₂O; the proton's relay: none; the surface: Si(110), with one H on each top Si atom; the site: 1; the bond: to *Si (a back bond); the atom's bonds to the solid: 3)", "what_changes": "the atom's end groups", "about": "These values are gathered from the members' own records, and the series may have further members that aren't given here. A pair of members is compared in the methods that have both. The methods disagree on it if two put it in opposite orders, each by more than any stated margin, and it's otherwise too close to tell if one is within that margin. Signs are counted likewise. A percentage is null where the mean size is within the margin. Agreement between methods doesn't show that they're right.", "quantities": [{"quantity": "the barrier from the lowest earlier minimum on the surface to the saddle, in eV", "methods_and_checks": ["Plane-wave PAW DFT on slabs in VASP 6.6.1, with no zero-point terms. A learned potential proposed the structures, r²SCAN+rVV10 converged them, and any other method is a single point on those. Where 17 saddles from the same search were set against experiments, mostly for small molecules on silicon and metals, r²SCAN+rVV10's energy from the gas was off by 0.38 eV on average (70% of their mean size), and too low in 16. Against seven measured activation energies of eliminations from silanes, halodisilanes and germanes in the gas, r²SCAN+rVV10 with zero-point terms was off by 0.18 eV on average (8%), and missed our mark on the changes between like reactions (0.28 eV off, or about 100% of their mean size). On those molecules ωB97M-V (7%) and CCSD(T) (5%) met our marks. The highest step of one atom's removal didn't predict the measured activation energies of eight whole etches of Si and SiO₂, and missed our mark. Three of those, all by halogens or their atoms, had a stage for which no path to a stable product was found, and the other five were off by 0.8 eV on average (about 80%). These checks, and any counts of repeated searches, are from calculations in our DFT code, another code. The quickest 26 of 28 steps that were searched afresh in both codes had the same sort of outcome, though in one a search found only a part of the path. Their r²SCAN+rVV10 barriers and other energies differed by a mean 0.018 eV (under 2%), and by at most 0.05 eV but for two reaction energies (0.13 and 0.28 eV), whose searches probably found different products. The other 2 weren't compared. RPBE has no dispersion term, so can put a state that dispersion binds, as it does a large adsorbed molecule, far too high. The methods' agreement is therefore also counted without it. A value “on a cluster” is a hybrid's on the slab, corrected to the named method on a cluster that is cut from it, and so isn't independent of that hybrid's."], "members": [{"member": "(OH)", "r²SCAN+rVV10": 1.47, "CCSD(T) on a cluster": 1.59, "HSE06-D3(BJ)": 1.48, "rev-vdW-DF2": 1.44, "RPBE": 1.63, "ωB97M-V on a cluster": 1.47}, {"member": "F", "note": "Its own record lists a doubt.", "r²SCAN+rVV10": 1.27, "CCSD(T) on a cluster": 1.42, "HSE06-D3(BJ)": 1.27, "rev-vdW-DF2": 1.24, "RPBE": 1.47, "ωB97M-V on a cluster": 1.29}, {"member": "H", "r²SCAN+rVV10": 1.47, "CCSD(T) on a cluster": 1.64, "HSE06-D3(BJ)": 1.47, "rev-vdW-DF2": 1.4, "RPBE": 1.69, "ωB97M-V on a cluster": 1.52}], "agreement": {"margin": 0.03, "all methods but CCSD(T) on a cluster and RPBE and ωB97M-V on a cluster": {"on_each_member's_sign": {"agree": 3, "disagree": 0}, "on_each_pair's_order": {"agree": 2, "disagree": 0, "too_close_to_tell": 1}}, "all methods": {"on_each_member's_sign": {"agree": 3, "disagree": 0}, "on_each_pair's_order": {"agree": 2, "disagree": 1}}, "HSE06-D3(BJ) against r²SCAN+rVV10": {"on_each_member's_sign": {"agree": 3, "disagree": 0}, "on_each_pair's_order": {"agree": 2, "disagree": 0, "too_close_to_tell": 1}, "mean_difference": 0.00333, "mean_absolute_difference_as_percent_of_the_mean_size": 0.2, "mean_absolute_difference_in_changes_between_members_as_percent_of_their_mean_size": 5.0}, "rev-vdW-DF2 against r²SCAN+rVV10": {"on_each_member's_sign": {"agree": 3, "disagree": 0}, "on_each_pair's_order": {"agree": 2, "disagree": 0, "too_close_to_tell": 1}, "mean_difference": -0.0433, "mean_absolute_difference_as_percent_of_the_mean_size": 3.1, "mean_absolute_difference_in_changes_between_members_as_percent_of_their_mean_size": 20.0}, "CCSD(T) on a cluster against r²SCAN+rVV10": {"on_each_member's_sign": {"agree": 3, "disagree": 0}, "on_each_pair's_order": {"agree": 2, "disagree": 0, "too_close_to_tell": 1}, "mean_difference": 0.147, "mean_absolute_difference_as_percent_of_the_mean_size": 10.5, "mean_absolute_difference_in_changes_between_members_as_percent_of_their_mean_size": 25.0}, "RPBE against r²SCAN+rVV10": {"on_each_member's_sign": {"agree": 3, "disagree": 0}, "on_each_pair's_order": {"agree": 2, "disagree": 0, "too_close_to_tell": 1}, "mean_difference": 0.193, "mean_absolute_difference_as_percent_of_the_mean_size": 13.8, "mean_absolute_difference_in_changes_between_members_as_percent_of_their_mean_size": 30.0}, "ωB97M-V on a cluster against r²SCAN+rVV10": {"on_each_member's_sign": {"agree": 3, "disagree": 0}, "on_each_pair's_order": {"agree": 2, "disagree": 0, "too_close_to_tell": 1}, "mean_difference": 0.0233, "mean_absolute_difference_as_percent_of_the_mean_size": 1.7, "mean_absolute_difference_in_changes_between_members_as_percent_of_their_mean_size": 25.0}}}, {"quantity": "the largest rise on the whole way from the reactants to the products, any desorption included, in eV", "methods_and_checks": ["Plane-wave PAW DFT on slabs in VASP 6.6.1, with no zero-point terms. A learned potential proposed the structures, r²SCAN+rVV10 converged them, and any other method is a single point on those. Where 17 saddles from the same search were set against experiments, mostly for small molecules on silicon and metals, r²SCAN+rVV10's energy from the gas was off by 0.38 eV on average (70% of their mean size), and too low in 16. Against seven measured activation energies of eliminations from silanes, halodisilanes and germanes in the gas, r²SCAN+rVV10 with zero-point terms was off by 0.18 eV on average (8%), and missed our mark on the changes between like reactions (0.28 eV off, or about 100% of their mean size). On those molecules ωB97M-V (7%) and CCSD(T) (5%) met our marks. The highest step of one atom's removal didn't predict the measured activation energies of eight whole etches of Si and SiO₂, and missed our mark. Three of those, all by halogens or their atoms, had a stage for which no path to a stable product was found, and the other five were off by 0.8 eV on average (about 80%). These checks, and any counts of repeated searches, are from calculations in our DFT code, another code. The quickest 26 of 28 steps that were searched afresh in both codes had the same sort of outcome, though in one a search found only a part of the path. Their r²SCAN+rVV10 barriers and other energies differed by a mean 0.018 eV (under 2%), and by at most 0.05 eV but for two reaction energies (0.13 and 0.28 eV), whose searches probably found different products. The other 2 weren't compared. RPBE has no dispersion term, so can put a state that dispersion binds, as it does a large adsorbed molecule, far too high. The methods' agreement is therefore also counted without it. A value “on a cluster” is a hybrid's on the slab, corrected to the named method on a cluster that is cut from it, and so isn't independent of that hybrid's."], "members": [{"member": "(OH)", "r²SCAN+rVV10": 1.47, "CCSD(T) on a cluster": 1.59, "HSE06-D3(BJ)": 1.48, "rev-vdW-DF2": 1.44, "RPBE": 1.63, "ωB97M-V on a cluster": 1.47}, {"member": "F", "note": "Its own record lists a doubt.", "r²SCAN+rVV10": 1.27, "CCSD(T) on a cluster": 1.42, "HSE06-D3(BJ)": 1.27, "rev-vdW-DF2": 1.24, "RPBE": 1.47, "ωB97M-V on a cluster": 1.29}, {"member": "H", "r²SCAN+rVV10": 1.47, "CCSD(T) on a cluster": 1.64, "HSE06-D3(BJ)": 1.47, "rev-vdW-DF2": 1.4, "RPBE": 1.73, "ωB97M-V on a cluster": 1.52}], "agreement": {"margin": 0.03, "all methods but CCSD(T) on a cluster and RPBE and ωB97M-V on a cluster": {"on_each_member's_sign": {"agree": 3, "disagree": 0}, "on_each_pair's_order": {"agree": 2, "disagree": 0, "too_close_to_tell": 1}}, "all methods": {"on_each_member's_sign": {"agree": 3, "disagree": 0}, "on_each_pair's_order": {"agree": 2, "disagree": 1}}, "HSE06-D3(BJ) against r²SCAN+rVV10": {"on_each_member's_sign": {"agree": 3, "disagree": 0}, "on_each_pair's_order": {"agree": 2, "disagree": 0, "too_close_to_tell": 1}, "mean_difference": 0.00333, "mean_absolute_difference_as_percent_of_the_mean_size": 0.2, "mean_absolute_difference_in_changes_between_members_as_percent_of_their_mean_size": 5.0}, "rev-vdW-DF2 against r²SCAN+rVV10": {"on_each_member's_sign": {"agree": 3, "disagree": 0}, "on_each_pair's_order": {"agree": 2, "disagree": 0, "too_close_to_tell": 1}, "mean_difference": -0.0433, "mean_absolute_difference_as_percent_of_the_mean_size": 3.1, "mean_absolute_difference_in_changes_between_members_as_percent_of_their_mean_size": 20.0}, "CCSD(T) on a cluster against r²SCAN+rVV10": {"on_each_member's_sign": {"agree": 3, "disagree": 0}, "on_each_pair's_order": {"agree": 2, "disagree": 0, "too_close_to_tell": 1}, "mean_difference": 0.147, "mean_absolute_difference_as_percent_of_the_mean_size": 10.5, "mean_absolute_difference_in_changes_between_members_as_percent_of_their_mean_size": 25.0}, "RPBE against r²SCAN+rVV10": {"on_each_member's_sign": {"agree": 3, "disagree": 0}, "on_each_pair's_order": {"agree": 2, "disagree": 0, "too_close_to_tell": 1}, "mean_difference": 0.207, "mean_absolute_difference_as_percent_of_the_mean_size": 14.7, "mean_absolute_difference_in_changes_between_members_as_percent_of_their_mean_size": 50.0}, "ωB97M-V on a cluster against r²SCAN+rVV10": {"on_each_member's_sign": {"agree": 3, "disagree": 0}, "on_each_pair's_order": {"agree": 2, "disagree": 0, "too_close_to_tell": 1}, "mean_difference": 0.0233, "mean_absolute_difference_as_percent_of_the_mean_size": 1.7, "mean_absolute_difference_in_changes_between_members_as_percent_of_their_mean_size": 25.0}}}, {"quantity": "the saddle's energy from the gas, in eV", "methods_and_checks": ["Plane-wave PAW DFT on slabs in VASP 6.6.1, with no zero-point terms. A learned potential proposed the structures, r²SCAN+rVV10 converged them, and any other method is a single point on those. Where 17 saddles from the same search were set against experiments, mostly for small molecules on silicon and metals, r²SCAN+rVV10's energy from the gas was off by 0.38 eV on average (70% of their mean size), and too low in 16. Against seven measured activation energies of eliminations from silanes, halodisilanes and germanes in the gas, r²SCAN+rVV10 with zero-point terms was off by 0.18 eV on average (8%), and missed our mark on the changes between like reactions (0.28 eV off, or about 100% of their mean size). On those molecules ωB97M-V (7%) and CCSD(T) (5%) met our marks. The highest step of one atom's removal didn't predict the measured activation energies of eight whole etches of Si and SiO₂, and missed our mark. Three of those, all by halogens or their atoms, had a stage for which no path to a stable product was found, and the other five were off by 0.8 eV on average (about 80%). These checks, and any counts of repeated searches, are from calculations in our DFT code, another code. The quickest 26 of 28 steps that were searched afresh in both codes had the same sort of outcome, though in one a search found only a part of the path. Their r²SCAN+rVV10 barriers and other energies differed by a mean 0.018 eV (under 2%), and by at most 0.05 eV but for two reaction energies (0.13 and 0.28 eV), whose searches probably found different products. The other 2 weren't compared. RPBE has no dispersion term, so can put a state that dispersion binds, as it does a large adsorbed molecule, far too high. The methods' agreement is therefore also counted without it. A value “on a cluster” is a hybrid's on the slab, corrected to the named method on a cluster that is cut from it, and so isn't independent of that hybrid's."], "members": [{"member": "(OH)", "r²SCAN+rVV10": 1.07, "CCSD(T) on a cluster": 1.26, "HSE06-D3(BJ)": 1.11, "rev-vdW-DF2": 1.06, "RPBE": 1.48, "ωB97M-V on a cluster": 1.13}, {"member": "F", "note": "Its own record lists a doubt.", "r²SCAN+rVV10": 1.03, "CCSD(T) on a cluster": 1.22, "HSE06-D3(BJ)": 1.06, "rev-vdW-DF2": 1.02, "RPBE": 1.48, "ωB97M-V on a cluster": 1.09}, {"member": "H", "r²SCAN+rVV10": 1.33, "CCSD(T) on a cluster": 1.53, "HSE06-D3(BJ)": 1.35, "rev-vdW-DF2": 1.27, "RPBE": 1.73, "ωB97M-V on a cluster": 1.4}], "agreement": {"margin": 0.03, "all methods but CCSD(T) on a cluster and RPBE and ωB97M-V on a cluster": {"on_each_member's_sign": {"agree": 3, "disagree": 0}, "on_each_pair's_order": {"agree": 3, "disagree": 0}}, "all methods": {"on_each_member's_sign": {"agree": 3, "disagree": 0}, "on_each_pair's_order": {"agree": 2, "disagree": 0, "too_close_to_tell": 1}}, "HSE06-D3(BJ) against r²SCAN+rVV10": {"on_each_member's_sign": {"agree": 3, "disagree": 0}, "on_each_pair's_order": {"agree": 3, "disagree": 0}, "mean_difference": 0.03, "mean_absolute_difference_as_percent_of_the_mean_size": 2.6, "mean_absolute_difference_in_changes_between_members_as_percent_of_their_mean_size": 6.7}, "rev-vdW-DF2 against r²SCAN+rVV10": {"on_each_member's_sign": {"agree": 3, "disagree": 0}, "on_each_pair's_order": {"agree": 3, "disagree": 0}, "mean_difference": -0.0267, "mean_absolute_difference_as_percent_of_the_mean_size": 2.3, "mean_absolute_difference_in_changes_between_members_as_percent_of_their_mean_size": 16.7}, "CCSD(T) on a cluster against r²SCAN+rVV10": {"on_each_member's_sign": {"agree": 3, "disagree": 0}, "on_each_pair's_order": {"agree": 3, "disagree": 0}, "mean_difference": 0.193, "mean_absolute_difference_as_percent_of_the_mean_size": 16.9, "mean_absolute_difference_in_changes_between_members_as_percent_of_their_mean_size": 3.3}, "RPBE against r²SCAN+rVV10": {"on_each_member's_sign": {"agree": 3, "disagree": 0}, "on_each_pair's_order": {"agree": 2, "disagree": 0, "too_close_to_tell": 1}, "mean_difference": 0.42, "mean_absolute_difference_as_percent_of_the_mean_size": 36.7, "mean_absolute_difference_in_changes_between_members_as_percent_of_their_mean_size": 16.7}, "ωB97M-V on a cluster against r²SCAN+rVV10": {"on_each_member's_sign": {"agree": 3, "disagree": 0}, "on_each_pair's_order": {"agree": 3, "disagree": 0}, "mean_difference": 0.0633, "mean_absolute_difference_as_percent_of_the_mean_size": 5.5, "mean_absolute_difference_in_changes_between_members_as_percent_of_their_mean_size": 3.3}}}, {"quantity": "the adsorption energy, in eV", "methods_and_checks": ["Plane-wave PAW DFT on slabs in VASP 6.6.1, with no zero-point terms. A learned potential proposed the structures, r²SCAN+rVV10 converged them, and any other method is a single point on those. Where 17 saddles from the same search were set against experiments, mostly for small molecules on silicon and metals, r²SCAN+rVV10's energy from the gas was off by 0.38 eV on average (70% of their mean size), and too low in 16. Against seven measured activation energies of eliminations from silanes, halodisilanes and germanes in the gas, r²SCAN+rVV10 with zero-point terms was off by 0.18 eV on average (8%), and missed our mark on the changes between like reactions (0.28 eV off, or about 100% of their mean size). On those molecules ωB97M-V (7%) and CCSD(T) (5%) met our marks. The highest step of one atom's removal didn't predict the measured activation energies of eight whole etches of Si and SiO₂, and missed our mark. Three of those, all by halogens or their atoms, had a stage for which no path to a stable product was found, and the other five were off by 0.8 eV on average (about 80%). These checks, and any counts of repeated searches, are from calculations in our DFT code, another code. The quickest 26 of 28 steps that were searched afresh in both codes had the same sort of outcome, though in one a search found only a part of the path. Their r²SCAN+rVV10 barriers and other energies differed by a mean 0.018 eV (under 2%), and by at most 0.05 eV but for two reaction energies (0.13 and 0.28 eV), whose searches probably found different products. The other 2 weren't compared. RPBE has no dispersion term, so can put a state that dispersion binds, as it does a large adsorbed molecule, far too high. The methods' agreement is therefore also counted without it. A value “on a cluster” is a hybrid's on the slab, corrected to the named method on a cluster that is cut from it, and so isn't independent of that hybrid's."], "members": [{"member": "(OH)", "r²SCAN+rVV10": -0.4, "CCSD(T) on a cluster": -0.33, "HSE06-D3(BJ)": -0.37, "rev-vdW-DF2": -0.38, "RPBE": -0.15, "ωB97M-V on a cluster": -0.34}, {"member": "F", "note": "Its own record lists a doubt.", "r²SCAN+rVV10": -0.24, "CCSD(T) on a cluster": -0.2, "HSE06-D3(BJ)": -0.21, "rev-vdW-DF2": -0.22, "RPBE": 0.0, "ωB97M-V on a cluster": -0.2}, {"member": "H", "r²SCAN+rVV10": -0.14, "CCSD(T) on a cluster": -0.12, "HSE06-D3(BJ)": -0.13, "rev-vdW-DF2": -0.13, "RPBE": 0.05, "ωB97M-V on a cluster": -0.12}], "agreement": {"margin": 0.03, "all methods but CCSD(T) on a cluster and RPBE and ωB97M-V on a cluster": {"on_each_member's_sign": {"agree": 3, "disagree": 0}, "on_each_pair's_order": {"agree": 3, "disagree": 0}}, "all methods": {"on_each_member's_sign": {"agree": 1, "disagree": 1, "too_close_to_tell": 1}, "on_each_pair's_order": {"agree": 3, "disagree": 0}}, "HSE06-D3(BJ) against r²SCAN+rVV10": {"on_each_member's_sign": {"agree": 3, "disagree": 0}, "on_each_pair's_order": {"agree": 3, "disagree": 0}, "mean_difference": 0.0233, "mean_absolute_difference_as_percent_of_the_mean_size": 9.0, "mean_absolute_difference_in_changes_between_members_as_percent_of_their_mean_size": 7.7}, "rev-vdW-DF2 against r²SCAN+rVV10": {"on_each_member's_sign": {"agree": 3, "disagree": 0}, "on_each_pair's_order": {"agree": 3, "disagree": 0}, "mean_difference": 0.0167, "mean_absolute_difference_as_percent_of_the_mean_size": 6.4, "mean_absolute_difference_in_changes_between_members_as_percent_of_their_mean_size": 3.8}, "CCSD(T) on a cluster against r²SCAN+rVV10": {"on_each_member's_sign": {"agree": 3, "disagree": 0}, "on_each_pair's_order": {"agree": 3, "disagree": 0}, "mean_difference": 0.0433, "mean_absolute_difference_as_percent_of_the_mean_size": 16.7, "mean_absolute_difference_in_changes_between_members_as_percent_of_their_mean_size": 19.2}, "RPBE against r²SCAN+rVV10": {"on_each_member's_sign": {"agree": 1, "disagree": 1, "too_close_to_tell": 1}, "on_each_pair's_order": {"agree": 3, "disagree": 0}, "mean_difference": 0.227, "mean_absolute_difference_as_percent_of_the_mean_size": 87.2, "mean_absolute_difference_in_changes_between_members_as_percent_of_their_mean_size": 23.1}, "ωB97M-V on a cluster against r²SCAN+rVV10": {"on_each_member's_sign": {"agree": 3, "disagree": 0}, "on_each_pair's_order": {"agree": 3, "disagree": 0}, "mean_difference": 0.04, "mean_absolute_difference_as_percent_of_the_mean_size": 15.4, "mean_absolute_difference_in_changes_between_members_as_percent_of_their_mean_size": 15.4}}}, {"quantity": "the reaction energy, in eV", "methods_and_checks": ["Plane-wave PAW DFT on slabs in VASP 6.6.1, with no zero-point terms. A learned potential proposed the structures, r²SCAN+rVV10 converged them, and any other method is a single point on those. Where 17 saddles from the same search were set against experiments, mostly for small molecules on silicon and metals, r²SCAN+rVV10's energy from the gas was off by 0.38 eV on average (70% of their mean size), and too low in 16. Against seven measured activation energies of eliminations from silanes, halodisilanes and germanes in the gas, r²SCAN+rVV10 with zero-point terms was off by 0.18 eV on average (8%), and missed our mark on the changes between like reactions (0.28 eV off, or about 100% of their mean size). On those molecules ωB97M-V (7%) and CCSD(T) (5%) met our marks. The highest step of one atom's removal didn't predict the measured activation energies of eight whole etches of Si and SiO₂, and missed our mark. Three of those, all by halogens or their atoms, had a stage for which no path to a stable product was found, and the other five were off by 0.8 eV on average (about 80%). These checks, and any counts of repeated searches, are from calculations in our DFT code, another code. The quickest 26 of 28 steps that were searched afresh in both codes had the same sort of outcome, though in one a search found only a part of the path. Their r²SCAN+rVV10 barriers and other energies differed by a mean 0.018 eV (under 2%), and by at most 0.05 eV but for two reaction energies (0.13 and 0.28 eV), whose searches probably found different products. The other 2 weren't compared. RPBE has no dispersion term, so can put a state that dispersion binds, as it does a large adsorbed molecule, far too high. The methods' agreement is therefore also counted without it. A value “on a cluster” is a hybrid's on the slab, corrected to the named method on a cluster that is cut from it, and so isn't independent of that hybrid's."], "members": [{"member": "(OH)", "r²SCAN+rVV10": -0.53, "CCSD(T) on a cluster": -0.46, "HSE06-D3(BJ)": -0.33, "rev-vdW-DF2": -0.44, "RPBE": -0.15, "ωB97M-V on a cluster": -0.54}, {"member": "F", "note": "Its own record lists a doubt.", "r²SCAN+rVV10": -0.59, "CCSD(T) on a cluster": -0.53, "HSE06-D3(BJ)": -0.4, "rev-vdW-DF2": -0.5, "RPBE": -0.17, "ωB97M-V on a cluster": -0.61}, {"member": "H", "note": "It's to the lowest product found. The path's own is -0.21 eV in r²SCAN+rVV10. ", "r²SCAN+rVV10": -0.28, "HSE06-D3(BJ)": -0.1, "rev-vdW-DF2": -0.24, "RPBE": 0.05}], "agreement": {"margin": 0.03, "all methods but CCSD(T) on a cluster and RPBE and ωB97M-V on a cluster": {"on_each_member's_sign": {"agree": 3, "disagree": 0}, "on_each_pair's_order": {"agree": 3, "disagree": 0}}, "all methods": {"on_each_member's_sign": {"agree": 2, "disagree": 1}, "on_each_pair's_order": {"agree": 2, "disagree": 0, "too_close_to_tell": 1}}, "HSE06-D3(BJ) against r²SCAN+rVV10": {"on_each_member's_sign": {"agree": 3, "disagree": 0}, "on_each_pair's_order": {"agree": 3, "disagree": 0}, "mean_difference": 0.19, "mean_absolute_difference_as_percent_of_the_mean_size": 40.7, "mean_absolute_difference_in_changes_between_members_as_percent_of_their_mean_size": 6.5}, "rev-vdW-DF2 against r²SCAN+rVV10": {"on_each_member's_sign": {"agree": 3, "disagree": 0}, "on_each_pair's_order": {"agree": 3, "disagree": 0}, "mean_difference": 0.0733, "mean_absolute_difference_as_percent_of_the_mean_size": 15.7, "mean_absolute_difference_in_changes_between_members_as_percent_of_their_mean_size": 16.1}, "RPBE against r²SCAN+rVV10": {"on_each_member's_sign": {"agree": 2, "disagree": 1}, "on_each_pair's_order": {"agree": 2, "disagree": 0, "too_close_to_tell": 1}, "mean_difference": 0.377, "mean_absolute_difference_as_percent_of_the_mean_size": 80.7, "mean_absolute_difference_in_changes_between_members_as_percent_of_their_mean_size": 29.0}, "CCSD(T) on a cluster against r²SCAN+rVV10": {"on_each_member's_sign": {"agree": 2, "disagree": 0}, "on_each_pair's_order": {"agree": 1, "disagree": 0}, "mean_difference": 0.065, "mean_absolute_difference_as_percent_of_the_mean_size": 11.6, "mean_absolute_difference_in_changes_between_members_as_percent_of_their_mean_size": 16.7}, "ωB97M-V on a cluster against r²SCAN+rVV10": {"on_each_member's_sign": {"agree": 2, "disagree": 0}, "on_each_pair's_order": {"agree": 1, "disagree": 0}, "mean_difference": -0.015, "mean_absolute_difference_as_percent_of_the_mean_size": 2.7, "mean_absolute_difference_in_changes_between_members_as_percent_of_their_mean_size": 16.7}}}]}